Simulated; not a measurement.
{"formula": "Co3U2O8", "space_group": "Pnnm", "property": "effective masses", "method": {"name": "r²SCAN+U without spin–orbit coupling or phonons, as the bare bands' conductivity masses, averaged over each edge's carriers at 300 K", "program": "The DFT code and BoltzTraP2 26.3.1"}, "notes": ["A carrier's mass is the harmonic mean over directions.", "The distance to the next band is the least at one k-point, among the states within 0.1 eV of the edge.", "The moments are held in their order, which a real crystal may have lost at 300 K. Another order, even of nearly the same energy, can halve or double a heavy mass.", "Values are capped at 50 mₑ. A heavier mass is only rough, and the interpolation's noise can make it far too light.", "These masses can depend strongly on the U, and with the same U two codes differed by a quarter in one of our tests. Real carriers in such a crystal may hop as small polarons, which are left out.", "In reality an actinide's 5f bands are much changed by spin–orbit coupling and by correlation, which are left out, so the figures for any edge that is made of them are only a rough guide.", "The remaining notes are on the crystal's structure and ground state.", "The ground state's moments on uranium are the spins alone, without the orbital moments that spin–orbit coupling brings. The real moments on uranium, and their order, may be quite different, or they may vanish.", "In our tests on oxides, the gap in r²SCAN with a U missed measured ones by 0.5 eV on average, and was about as often too wide as too narrow.", "With spin–orbit coupling a gap in r²SCAN+U is usually too narrow, so it needn't be nearer the real one than the gap without.", "r²SCAN+U can choose the wrong magnetic order, or give one to a crystal that really has none."], "caution": "Some of these results are doubtful; see the notes after them.", "values": {"electron_mass_mₑ": 8.3, "electron_masses_by_direction_mₑ": {"along a": 3.4, "along c": 16, "along b": "over 50"}, "electron_density_of_states_mass_mₑ": 12, "effective_density_of_conduction_states_at_300_K_per_cm3": 1e+21, "distance_to_the_next_conduction_band_of_its_spin_eV": 0.0, "hole_mass_mₑ": "over 50", "hole_masses_by_direction_mₑ": {"along b": "over 50", "along a": "over 50", "along c": "over 50"}, "hole_density_of_states_mass_mₑ": 31, "effective_density_of_valence_states_at_300_K_per_cm3": 4.3e+21, "distance_to_the_next_valence_band_of_its_spin_eV": 0.0}, "structure": {"cell": {"a": 5.123, "b": 10.349, "c": 6.121}, "sites": [["Co", "2a", 0, 0, 0], ["Co", "4f", 0, 0.5, 0.2388], ["U", "4g", 0.4571, 0.2676, 0], ["O", "4g", 0.1989, 0.4111, 0], ["O", "4g", 0.3195, 0.9017, 0], ["O", "8h", 0.2036, 0.1493, 0.2318]], "relaxed_in": "r²SCAN+U (U = 2.3 eV on Co and 1 eV on uranium)", "starting_structure": "a measured one from the Crystallography Open Database"}, "ground_state": {"method": "r²SCAN+U", "program": "dft", "energy_above_hull_meV_per_atom": 19, "magnetic_order": "antiferromagnetic"}, "notes_on_the_results": {"notes": ["Electrons: 3.40 mₑ along a, 16.3 along c and 260 along b, with a harmonic mean of 8.34. Their density-of-states mass, with all bands and valleys, is 11.9 mₑ. Two bands of one spin meet at the edge, to within 5 meV.", "Holes: 78 mₑ along b, 120 along a and 38000 along c, with a harmonic mean of 140. Their density-of-states mass, with all bands and valleys, is 30.7 mₑ. Two bands of one spin meet at the edge, to within 5 meV.", "The magnetic cell is twice as large as the crystal's primitive cell. That folds the bands, so the next band can be the same one, brought from another wavevector.", "The remaining notes are on the crystal's structure and ground state.", "The ground state's band edges weren't searched for again with spin–orbit coupling, so its gap with that may be too wide."], "on_the_method": {"known_error": "We have no test on magnets or on bands as narrow as its electrons' and holes', whose masses depend strongly on the functional and the U, and whose real carriers often hop as small polarons."}}, "run_times": {"this_property": ["r²SCAN+U single point with band energies, 8 runs (52 atoms, 72 k-points, spin-polarised): from 4.5 min (bands at 1 k-point) to 20 min (bands at 160 k-points) on 16 vCPUs (AMD EPYC), summing to 1.9 h.", "BoltzTraP2, band interpolation and Boltzmann transport (52 atoms, 50 bands, 211 irreducible k-points): 7 s on 4 vCPUs (AMD EPYC).", "Together these used 30 vCPU-hours."]}}